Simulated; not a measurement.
{"formula": "CaMgSi2O6", "space_group": "C2/c", "property": "point defect", "of": {"defect": "F on O's site", "site": ["O", "8f", 0.1382, 0.2505, 0.6798]}, "method": {"name": "r²SCAN supercell at one k-point, searched from several starting structures in PBEsol, corrected for its size, and set against HSE06's band edges", "program": "VASP 6.6.1, with our DFT code for the band edges and the permittivity, and pydefect 0.10.1 for the correction", "known_error": "Twenty donors' levels were 0.15 eV from measured ones on average, but the seven deeper than 0.1 eV were 0.4 off and the worst 1.4; formation energies were 0.5 eV off for Schottky and Frenkel pairs, nearly all in halides, and a like calculation of neutral oxygen vacancies was 0.8 eV off."}, "notes": ["The remaining notes are on the crystal's structure and ground state.", "The gap in r²SCAN is typically 20 to 30% too narrow, by our tests."], "caution": "Some of these results are doubtful; see the notes after them.", "values": {"host_band_gap_eV": 7.01, "stable_charges": [1, -1], "transition_levels": [{"charges": "+1/-1", "above_valence_band_eV": 5.66, "below_conduction_band_eV": 1.35}], "formation_energy_with_fermi_level_at_valence_band_top_eV": {"+1": -3.18, "0": 3.03, "-1": 8.14}, "formation_energy_with_fermi_level_in_mid_gap_eV": 0.33, "growth_for_these_energies": {"favours_the_defect": "most", "chemical_potentials_from_elements_at_0_K_eV": {"F": -4.93, "O": -4.53}, "in_equilibrium_with": ["elemental Si", "solid CaF₂ from the Materials Project", "solid Ca₂Mg₅Si₈O₂₂F₂ from the Materials Project"]}}, "structure": {"cell": {"a": 9.759, "b": 8.907, "c": 5.26, "beta": 105.98}, "sites": [["Ca", "4e", 0, 0.1993, 0.25], ["Mg", "4e", 0, 0.5913, 0.25], ["Si", "8f", 0.2136, 0.0935, 0.7691], ["O", "8f", 0.1157, 0.4123, 0.1425], ["O", "8f", 0.1382, 0.2505, 0.6798], ["O", "8f", 0.1494, 0.0174, 0.0028]], "relaxed_in": "r²SCAN", "starting_structure": "a measured one from the Crystallography Open Database"}, "ground_state": {"method": "r²SCAN", "program": "our DFT code", "energy_above_hull_meV_per_atom": 0, "magnetic_order": "none"}, "notes_on_the_results": {"notes": ["Charges from +1 to −1 were calculated, in a supercell of 80 atoms whose images lie 9.8 Å apart. There, at one mean-value k-point, away from Γ, VASP relaxed 13 defect structures with PBEsol, and then, with r²SCAN, the best at each charge that the defect held. A relaxation stops, often at its first step in the second functional, once it is predicted to gain under 4 meV more in the first or 8 meV in the second, and that gain is counted. One that runs out of steps may have up to 50 meV left. The size correction (after Kumagai and Oba) uses a static permittivity of 7.3 to 9.5 by axis. Of three sites it is on the one that is lowest at a charge of +1, by 0.46 and 1.39 eV in PBEsol. Its other charges were started only there, and on another site its levels may differ.", "Aligned by the mean electrostatic potential, HSE06's valence-band top lies 0.84 eV below r²SCAN's, and its conduction-band bottom 0.22 eV above r²SCAN's, whose gap is 5.95 eV with the supercell's settings. Unless it is said below, a deep level stays put while those edges move, so its depth changes by that edge's shift.", "The level (+1/−1) takes more than one electron at once (negative U), and there the charge 0 lies 0.55 eV higher.", "At a charge of +1, it has 1 Si at 1.66 Å, 1 Mg at 2.32 Å and 1 Ca at 2.53 Å, where O had 1 Si at 1.59 Å, 1 Mg at 2.05 Å and 1 Ca at 2.34 Å. At a charge of −1, it has 2 Si at 1.98 to 2.33 Å, 3 O at 2.35 to 2.38 Å and 2 Ca at 2.45 Å, where O had 1 Si at 1.59 Å, 1 Mg at 2.05 Å and 1 Ca at 2.34 Å (of which 1 Mg is now 2.98 Å away), and lies 1.5 Å off the site.", "F₂ and O₂ are taken as no richer than at 1000 K and 1 bar, and all else is at 0 K. With the Fermi level less than 3.18 eV above the valence-band top its energy is below zero, so it would form until it had pushed the Fermi level back.", "Only the nearest neighbours are listed, so longer bonds may be left out. HSE06 often makes so wide a gap too narrow, by a few tenths of an eV or, in the widest, by over 2 eV, so levels may lie further from one edge or both than is given, and one just inside the true gap may be missed. The edges' error also passes into the formation energies of charged states, and of those with a shallow or localised carrier.", "The remaining notes are on the crystal's structure and ground state.", "Learned potentials relaxed some other structures of this formula and put them higher, and DFT didn't calculate them, so one may still be lower."]}, "run_times": {"this_property": ["Our DFT code, r²SCAN single point (20 atoms, 45 k-points): 6 s on 4 vCPUs (AMD EPYC).", "Our DFT code, HSE06 single point (20 atoms, 30 k-points): 35 s on 16 vCPUs (AMD EPYC).", "Our DFT code, r²SCAN single point with band energies (20 atoms, 90 k-points, bands at 4 k-points): 21 s on 4 vCPUs (AMD EPYC).", "Our DFT code, r²SCAN DFPT Γ-point phonons, permittivity and Born charges with their ground state (20 atoms, 45 k-points, further k-points of its own for the field's response): 82 s on 16 vCPUs (Intel Xeon).", "pydefect, finite-size charge corrections, 12 runs: 2 to 5 s each on 4 vCPUs (AMD EPYC), summing to 38 s.", "Its runs, timed or not, include those on the perfect crystal, and any on an element, but not those behind its hull of competing phases."]}}